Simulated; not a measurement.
{"formula": "C14H15NO", "space_group": "P-1", "property": "electric field gradients and quadrupole couplings", "method": {"name": "r²SCAN+rVV10", "program": "dft", "known_error": "In our tests on 74 crystals, 83 quadrupole couplings of various elements lay typically 10% from the measured ones, and within 25% four times in five, though small ones can be far off."}, "notes": ["The gradients are for atoms at rest. Vzz is the tensor's principal value of largest size. A coupling is the size of eQVzz/h, for the isotope's tabulated quadrupole moment Q (Stone, IAEA, INDC(NDS)-0833, 2021). A site's number counts its element's sites in the structure's order.", "Our tests had no ²H, and no ¹⁴N in a molecule. Where water or a CH₃, NH₃ or NH₄ group turns, a measured coupling is an average, and can be far smaller.", "The remaining notes are on the crystal's structure and ground state.", "In a crystal of molecules, the gap in r²SCAN+rVV10 was typically 35 to 45% narrower than by G₀W₀ in our tests."], "structure": {"cell": {"a": 6.36, "b": 8.991, "c": 9.606, "alpha": 96.25, "beta": 92.09, "gamma": 102.97}, "sites": [["C", "2i", 0.0004, 0.2192, 0.2499], ["C", "2i", 0.0023, 0.6341, 0.6878], ["C", "2i", 0.1901, 0.474, 0.3512], ["C", "2i", 0.1966, 0.1793, 0.2242], ["C", "2i", 0.1989, 0.0216, 0.1535], ["C", "2i", 0.2207, 0.4193, 0.9412], ["C", "2i", 0.2399, 0.1892, 0.6123], ["C", "2i", 0.2745, 0.3088, 0.8311], ["C", "2i", 0.3859, 0.4343, 0.3277], ["C", "2i", 0.3885, 0.2885, 0.2636], ["C", "2i", 0.3968, 0.1419, 0.6822], ["C", "2i", 0.4176, 0.2175, 0.8219], ["C", "2i", 0.4104, 0.8308, 0.097], ["C", "2i", 0.4449, 0.9582, 0.3313], ["H", "2i", 0.0509, 0.3872, 0.9646], ["H", "2i", 0.0562, 0.938, 0.182], ["H", "2i", 0.1505, 0.8657, 0.7784], ["H", "2i", 0.1544, 0.6028, 0.668], ["H", "2i", 0.1813, 0.0216, 0.0393], ["H", "2i", 0.1865, 0.5879, 0.3999], ["H", "2i", 0.1659, 0.1672, 0.5071], ["H", "2i", 0.2498, 0.5347, 0.9084], ["H", "2i", 0.256, 0.744, 0.0941], ["H", "2i", 0.3184, 0.4239, 0.0377], ["H", "2i", 0.2975, 0.9007, 0.3796], ["H", "2i", 0.4439, 0.8528, -0.0106], ["H", "2i", 0.4596, 0.7431, 0.7562], ["H", "2i", 0.4935, 0.9294, 0.6081], ["H", "2i", 0.4638, 0.483, 0.6398], ["O", "2i", 0.1631, 0.2917, 0.7023], ["N", "2i", 0.3983, 0.9751, 0.1828]], "relaxed_in": "r²SCAN+rVV10", "starting_structure": "a measured one from the Crystallography Open Database"}, "values": {"sites": {"C1": {"Vzz_1e21_V_per_m2": 2.71, "asymmetry": 0.15}, "C2": {"Vzz_1e21_V_per_m2": 3.05, "asymmetry": 0.15}, "C3": {"Vzz_1e21_V_per_m2": 2.96, "asymmetry": 0.13}, "C4": {"Vzz_1e21_V_per_m2": 2.85, "asymmetry": 0.36}, "C5": {"Vzz_1e21_V_per_m2": 1.88, "asymmetry": 0.38}, "C6": {"Vzz_1e21_V_per_m2": 0.9, "asymmetry": 0.59}, "C7": {"Vzz_1e21_V_per_m2": 3.44, "asymmetry": 0.66}, "C8": {"Vzz_1e21_V_per_m2": 3.27, "asymmetry": 0.75}, "C9": {"Vzz_1e21_V_per_m2": 3.2, "asymmetry": 0.06}, "C10": {"Vzz_1e21_V_per_m2": 2.68, "asymmetry": 0.15}, "C11": {"Vzz_1e21_V_per_m2": 1.62, "asymmetry": 0.52}, "C12": {"Vzz_1e21_V_per_m2": 1.36, "asymmetry": 0.56}, "C13": {"Vzz_1e21_V_per_m2": 2.28, "asymmetry": 0.47}, "C14": {"Vzz_1e21_V_per_m2": 2.1, "asymmetry": 0.45}, "H1": {"Vzz_1e21_V_per_m2": 2.82, "asymmetry": 0.04, "isotope": "2H", "quadrupole_coupling_size_MHz": 0.195, "highest_NQR_line_MHz": 0.148}, "H2": {"Vzz_1e21_V_per_m2": 2.52, "asymmetry": 0.06, "isotope": "2H", "quadrupole_coupling_size_MHz": 0.174, "highest_NQR_line_MHz": 0.133}, "H3": {"Vzz_1e21_V_per_m2": 2.78, "asymmetry": 0.07, "isotope": "2H", "quadrupole_coupling_size_MHz": 0.192, "highest_NQR_line_MHz": 0.148}, "H4": {"Vzz_1e21_V_per_m2": 2.91, "asymmetry": 0.06, "isotope": "2H", "quadrupole_coupling_size_MHz": 0.201, "highest_NQR_line_MHz": 0.153}, "H5": {"Vzz_1e21_V_per_m2": 2.64, "asymmetry": 0.06, "isotope": "2H", "quadrupole_coupling_size_MHz": 0.182, "highest_NQR_line_MHz": 0.139}, "H6": {"Vzz_1e21_V_per_m2": 2.9, "asymmetry": 0.05, "isotope": "2H", "quadrupole_coupling_size_MHz": 0.2, "highest_NQR_line_MHz": 0.153}, "H7": {"Vzz_1e21_V_per_m2": 2.94, "asymmetry": 0.13, "isotope": "2H", "quadrupole_coupling_size_MHz": 0.203, "highest_NQR_line_MHz": 0.159}, "H8": {"Vzz_1e21_V_per_m2": 2.77, "asymmetry": 0.04, "isotope": "2H", "quadrupole_coupling_size_MHz": 0.192, "highest_NQR_line_MHz": 0.145}, "H9": {"Vzz_1e21_V_per_m2": 2.57, "asymmetry": 0.05, "isotope": "2H", "quadrupole_coupling_size_MHz": 0.178, "highest_NQR_line_MHz": 0.135}, "H10": {"Vzz_1e21_V_per_m2": 2.8, "asymmetry": 0.03, "isotope": "2H", "quadrupole_coupling_size_MHz": 0.193, "highest_NQR_line_MHz": 0.146}, "H11": {"Vzz_1e21_V_per_m2": 2.51, "asymmetry": 0.04, "isotope": "2H", "quadrupole_coupling_size_MHz": 0.174, "highest_NQR_line_MHz": 0.132}, "H12": {"Vzz_1e21_V_per_m2": 2.63, "asymmetry": 0.03, "isotope": "2H", "quadrupole_coupling_size_MHz": 0.181, "highest_NQR_line_MHz": 0.138}, "H13": {"Vzz_1e21_V_per_m2": 2.89, "asymmetry": 0.05, "isotope": "2H", "quadrupole_coupling_size_MHz": 0.2, "highest_NQR_line_MHz": 0.152}, "H14": {"Vzz_1e21_V_per_m2": 2.73, "asymmetry": 0.05, "isotope": "2H", "quadrupole_coupling_size_MHz": 0.188, "highest_NQR_line_MHz": 0.144}, "H15": {"Vzz_1e21_V_per_m2": 2.86, "asymmetry": 0.06, "isotope": "2H", "quadrupole_coupling_size_MHz": 0.198, "highest_NQR_line_MHz": 0.151}, "O": {"Vzz_1e21_V_per_m2": 14.2, "asymmetry": 0.16, "isotope": "17O", "quadrupole_coupling_size_MHz": 8.76, "highest_NQR_line_MHz": 2.62}, "N": {"Vzz_1e21_V_per_m2": -11.9, "asymmetry": 0.1, "Vzz_axis": "at 72° to its shortest bond (to C)", "isotope": "14N", "quadrupole_coupling_size_MHz": 5.89, "highest_NQR_line_MHz": 4.57}}}, "ground_state": {"method": "r²SCAN+rVV10", "program": "dft", "energy_above_hull_meV_per_atom": 199, "magnetic_order": "none"}, "notes_on_the_results": {"notes": ["By Löwdin's projections, N's p orbital along the axis of Vzz holds 1.70 electrons, and the two across it 1.12 each on average. These counts move charge from anions to cations, so they compare only between sites with like neighbours, and to about 0.03 electron. In our tests such counts followed large changes of a gradient, but not always those of about 10%."]}, "run_times": {"this_property": ["r²SCAN+rVV10 single point with electric field gradients (62 atoms, 80 k-points): 21 s on 16 vCPUs (AMD EPYC).", "r²SCAN+rVV10 single point (62 atoms, 80 k-points): 39 s on 16 vCPUs (AMD EPYC).", "Together these used 16 vCPU-minutes."]}}